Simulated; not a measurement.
{"formula": "CsMoH2Cl8", "space_group": "P-1", "property": "magnetic ground state among collinear orders", "method": {"name": "r²SCAN+U+rVV10 (U = 2.7 eV on Mo)", "program": "dft", "known_error": "On oxides and halides with a U in our tests, it told rightly whether a magnet has a net moment or is an antiferromagnet in 158 of 184, missed measured ordered moments by 0.3 μB on average, and gave an order to 10 of 11 that really have none. Its competing phases and elements may have used any of our builds. Put on one zero, their energies agreed within 0.13 meV per atom in nine of ten, but about one magnetic run in fifty ended in another state."}, "notes": ["The moments are spins alone, and a site's is that within a sphere whose radius is about 0.4 of its atom's shortest bond. That holds only a third to three quarters of a 4d or 5d ion's spin."], "caution": "Some of these results are doubtful; see the notes after them.", "values": {"magnetic_order": "antiferromagnetic", "kind_of_order_is_decided_in_this_method": true, "net_moment_μB_per_formula_unit": 0.0, "site_moments_μB": {"Mo": [0.77, -0.77]}, "list_of_orders": [{"order": "the ground state's order (spins opposed in none of the Mo–Mo pairs at 6.18 Å, all at 6.28 Å and all at 7.96 Å)", "energy_meV_per_magnetic_atom": -0.5}, {"order": "spins opposed in none of the Mo–Mo pairs at 6.18 Å, all at 6.28 Å and none at 7.96 Å", "energy_meV_per_magnetic_atom": -0.5}, {"order": "spins opposed in none of the Mo–Mo pairs at 6.18 Å, none at 6.28 Å and all at 7.96 Å", "energy_meV_per_magnetic_atom": 0.0}, {"order": "parallel spins", "energy_meV_per_magnetic_atom": 0}, {"order": "spins opposed in all of the Mo–Mo pairs at 6.18 Å, all at 6.28 Å and all at 7.96 Å", "energy_meV_per_magnetic_atom": 0.0}]}, "structure": {"cell": {"a": 6.182, "b": 6.283, "c": 8.813, "alpha": 60.97, "beta": 91.52, "gamma": 81.65}, "sites": [["Cs", "1a", 0, 0, 0], ["Mo", "1b", 0, 0, 0.5], ["H", "2i", 0.3824, 0.4594, 0.7209], ["Cl", "2i", 0.2116, 0.69, 0.4574], ["Cl", "2i", 0.105, 0.3055, 0.2417], ["Cl", "2i", 0.3057, 0.0092, 0.6529], ["Cl", "2i", 0.4475, 0.3341, 0.8882]], "relaxed_in": "r²SCAN+U+rVV10 (U = 2.7 eV on Mo)", "starting_structure": "a calculated one from the Alexandria database"}, "ground_state": {"method": "r²SCAN+U+rVV10", "program": "dft", "energy_above_hull_meV_per_atom": 7}, "notes_on_the_results": {"notes": ["By their coarse meshes of k-points, the list's energies can be several meV off.", "The lowest orders that were compared lie within 1 meV per magnetic atom of each other, so in this method the crystal would order only below about 10 K, if at all, unless other pairs of spins couple more strongly.", "The crystal's relaxation moved far from the starting structure.", "The crystal's strongest bonds, judged by their lengths, formed layers before its relaxation, and now form a three-dimensional network.", "Spins are parallel out to 6.18 Å, and opposed in all of the Mo–Mo pairs at 6.28 Å and in all at 7.96 Å. The spins form alternating (010) layers, 5.4 Å apart. With its spins parallel, the net moment is 1.00 μB per formula unit, which counts the spin outside the spheres too.", "This is the lowest state found from 13 collinear starts. The list's distances and energies, per Mo, are from rougher runs with fewer k-points, on the structure relaxed from parallel spins. With the full k-points, and relaxed only where that promised a gain, this state lies 0.5 meV per Mo below parallel spins. Relaxing this order promised next to no gain, so its structure is the one to which the parallel start relaxed. The list leaves out further states, from +0.1 up.", "The electrons with a U may settle in several states, and this is the lowest that a search found in this cell.", "The gap in r²SCAN+U+rVV10 may be too narrow, but a U on Mo or W can also open a gap in a crystal that is really a metal."]}}